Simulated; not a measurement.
{"formula": "PbTcO4", "space_group": "P2_1/c", "property": "Bader charges", "method": {"name": "r²SCAN, with Bader's analysis of the density", "program": "our DFT code", "known_error": "In our tests on over 100 crystals, our DFT code's and VASP's mean charges of an element differed by 0.01 e in the median, and by about 0.3 e at most, in perchlorates, where our DFT code's match a calculation with all the electrons."}, "notes": ["Sites are numbered by element in the order of the structure's list, and are given only where an element's atoms differ by 0.05 e or more.", "A Bader charge is not an oxidation state: in a salt it's usually smaller, and in an alloy it also counts how the atoms share the space.", "Our own script averages the atoms' charges, and gives any maximum of the density on a bond between two like atoms of a non-metal or metalloid to those atoms.", "Electrons between the atoms, as in an electride, count as an atom's unless the density has a maximum there.", "The values leave out spin–orbit coupling.", "The remaining notes are on the crystal's structure and ground state.", "Without a U, r²SCAN can turn an insulating oxide or halide with moments into a metal.", "r²SCAN can give a metal moments that are too large, or that the real one lacks, and can choose the wrong order."], "caution": "The crystal's structure or ground state is in some doubt; see the notes after the results.", "values": {"mean_charges_e": {"Pb": 1.53, "Tc": 2.4, "O": -0.98}, "charges_of_unlike_sites_e": {"O1": -0.94, "O2": -0.98, "O3": -1.0, "O4": -1.01}, "mean_basin_volumes_Å3": {"Pb": 20.9, "Tc": 11.2, "O": 14.7}}, "structure": {"cell": {"a": 6.392, "b": 7.661, "c": 9.728, "beta": 130.21}, "sites": [["Pb", "4e", 0.049, 0.0686, 0.3201], ["Tc", "4e", 0.4268, 0.6715, 0.6858], ["O", "4e", 0.2513, 0.5247, 0.5036], ["O", "4e", 0.3007, 0.6121, 0.1145], ["O", "4e", 0.2315, 0.1931, 0.7292], ["O", "4e", 0.331, 0.6395, 0.8202]], "relaxed_in": "r²SCAN", "starting_structure": "a calculated one from the Alexandria database"}, "ground_state": {"method": "r²SCAN", "program": "our DFT code", "energy_above_hull_meV_per_atom": 65, "magnetic_order": "ferromagnetic", "kind_of_order_is_decided_in_this_method": false}, "notes_on_the_results": {"notes": ["The remaining notes are on the crystal's structure and ground state.", "The magnetic order is undecided, since the lowest states are too close to rank with confidence."]}, "run_times": {"this_property": ["Our DFT code, r²SCAN single point with Bader charges (24 atoms, 240 k-points, spin-polarised): 1.8 min on 16 vCPUs (Intel Xeon)."]}}